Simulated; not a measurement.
{"formula": "YCu2Se3", "space_group": "C2/m", "property": "Bader charges", "method": {"name": "r²SCAN, with Bader's analysis of the density", "program": "our DFT code", "known_error": "In our tests on over 100 crystals, our DFT code's and VASP's mean charges of an element differed by 0.01 e in the median, and by about 0.3 e at most, in perchlorates, where our DFT code's match a calculation with all the electrons."}, "notes": ["Sites are numbered by element in the order of the structure's list, and are given only where an element's atoms differ by 0.05 e or more.", "A Bader charge is not an oxidation state: in a salt it's usually smaller, and in an alloy it also counts how the atoms share the space.", "Our own script averages the atoms' charges, and gives any maximum of the density on a bond between two like atoms of a non-metal or metalloid to those atoms.", "Electrons between the atoms, as in an electride, count as an atom's unless the density has a maximum there."], "values": {"mean_charges_e": {"Y": 1.89, "Cu": 0.4, "Se": -0.9}, "charges_of_unlike_sites_e": {"Cu1": 0.38, "Cu2": 0.43, "Se1": -0.69, "Se2": -1.05, "Se3": -0.96}, "mean_basin_volumes_Å3": {"Y": 15.2, "Cu": 14.3, "Se": 31.4}}, "structure": {"cell": {"a": 20.595, "b": 3.971, "c": 6.848, "beta": 99.63}, "sites": [["Y", "4i", 0.1511, 0, 0.0038], ["Cu", "4i", 0.2091, 0, 0.4248], ["Cu", "4i", 0.4499, 0, 0.8273], ["Se", "4i", 0.0919, 0, 0.3507], ["Se", "4i", 0.2569, 0, 0.7691], ["Se", "4i", 0.4316, 0, 0.172]], "relaxed_in": "r²SCAN", "starting_structure": "a calculated one from the Alexandria database"}, "ground_state": {"method": "r²SCAN", "program": "our DFT code", "energy_above_hull_meV_per_atom": 90, "magnetic_order": "none"}, "run_times": {"this_property": ["Our DFT code, r²SCAN single point with Bader charges (12 atoms, 360 k-points): 30 s on 16 vCPUs (Intel Xeon)."]}}